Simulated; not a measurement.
{"formula": "C15H11FO", "space_group": "P-1", "property": "spin–orbit splittings at the band edges", "method": {"name": "r²SCAN with spin–orbit coupling", "program": "dft", "known_error": "In our tests on 11 semiconductors with no atom heavier than tellurium, r²SCAN's split-off energies were typically 5% under the measured ones (in Carrier and Wei, arXiv:cond-mat/0403409), while its gaps are usually too narrow, and its spin splittings have had only one test against measurement (Sakano et al., arXiv:1205.3005)."}, "notes": ["The bands, and so the gap, were made self-consistent with spin–orbit coupling, with no atom moved.", "The crystal has an inversion, which with time reversal keeps every level twofold, so no band's spins are split.", "Coordinates of k are in the reciprocal axes of the conventional cell.", "The remaining notes are on the crystal's structure and ground state.", "In a crystal of molecules, the gap in r²SCAN+rVV10 was typically 35 to 45% narrower than by G₀W₀ in our tests."], "values": {"r²SCAN_gap_without_the_coupling_eV": 2.44, "r²SCAN_gap_with_the_coupling_eV": 2.44, "valence_top_at": "near k = (0.17, 0.46, 0.17)", "conduction_bottom_at": "near k = (−0.29, 0.42, 0.08)", "valence_spin_splitting_meV": 0, "valence_spin_splitting_coefficient_α_eV_Å": 0, "conduction_spin_splitting_meV": 0, "conduction_spin_splitting_coefficient_α_eV_Å": 0}, "structure": {"cell": {"a": 5.801, "b": 7.261, "c": 12.748, "alpha": 94.78, "beta": 94.83, "gamma": 94.04}, "sites": [["C", "2i", 0.0008, 0.1956, 0.4532], ["C", "2i", 0.0183, 0.9595, 0.8363], ["C", "2i", 0.0566, 0.115, 0.2654], ["C", "2i", 0.092, 0.8876, 0.6538], ["C", "2i", 0.0922, 0.6796, 0.3733], ["C", "2i", 0.1337, 0.5709, 0.1884], ["C", "2i", 0.1648, 0.7354, 0.4748], ["C", "2i", 0.2277, 0.596, 0.2943], ["C", "2i", 0.2431, 0.0406, 0.8545], ["C", "2i", 0.2548, 0.487, 0.1106], ["C", "2i", 0.3188, 0.9691, 0.6757], ["C", "2i", 0.3947, 0.0484, 0.7767], ["C", "2i", 0.4324, 0.5496, 0.7581], ["C", "2i", 0.4481, 0.5349, 0.3198], ["C", "2i", 0.4721, 0.4258, 0.1372], ["H", "2i", 0.0365, 0.382, 0.8317], ["H", "2i", 0.0876, 0.3014, 0.6524], ["H", "2i", 0.0936, 0.0445, 0.0999], ["H", "2i", 0.1796, 0.4662, 0.0294], ["H", "2i", 0.2312, 0.1791, 0.2834], ["H", "2i", 0.2642, 0.5991, 0.7375], ["H", "2i", 0.3441, 0.7297, 0.5055], ["H", "2i", 0.4361, 0.9743, 0.6139], ["H", "2i", 0.4348, 0.6431, 0.9229], ["H", "2i", 0.4327, 0.884, 0.2047], ["H", "2i", 0.4744, 0.4461, 0.5993], ["O", "2i", 0.2118, 0.2089, 0.4779], ["F", "2i", 0.317, 0.1173, 0.9529]], "relaxed_in": "r²SCAN+rVV10", "starting_structure": "a measured one from the Crystallography Open Database"}, "ground_state": {"method": "r²SCAN+rVV10", "program": "dft", "energy_above_hull_meV_per_atom": 219, "magnetic_order": "none"}, "notes_on_the_results": {"notes": ["Without the coupling, neither edge is a threefold level that lies clear of the other bands, so no split-off energy is given.", "The remaining notes are on the crystal's structure and ground state.", "Its volume ends 5% smaller than in the measured structure from which it began. The calculation leaves out thermal and zero-point expansion."]}, "run_times": {"this_property": ["r²SCAN single point, 2 runs (56 atoms): 11 s (24 k-points) and 29 s (80 k-points) on 16 vCPUs (Intel Xeon).", "r²SCAN single point with band energies, 3 runs (56 atoms, 24 k-points): from 19 s (bands at 15 k-points) to 22 s (bands at 39 k-points) on 16 vCPUs (Intel Xeon), summing to 63 s.", "r²SCAN+SOC single point with band energies (56 atoms, 24 k-points, with a search for the band edges over many further k-points): 21 s on 16 vCPUs (Intel Xeon).", "Together these used 33 vCPU-minutes."]}}